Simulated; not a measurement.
{"formula": "EuCo2(AsO4)2", "space_group": "R-3", "property": "Mössbauer parameters", "of": {"nucleus": "151Eu"}, "method": {"name": "r²SCAN", "program": "dft", "known_error": "In our tests its isomer shifts missed 26 measured ones by 1.3 mm/s on average, of a range of 14."}, "notes": ["The parameters are for atoms at rest. Velocities are for the γ ray of 21.54 keV. They are calculated without the U, on the structure and in the magnetic order that r²SCAN+U gave. The coupling is eQVzz, for the ground level's tabulated quadrupole moment Q of +903 mb (Stone, IAEA, INDC(NDS)-0833, 2021).", "The isomer shift is against EuF₃, from the density at the nucleus by a straight line that is fitted to the measured shifts of 26 sites. It spreads the shifts of Eu(II) about half as widely again as they are measured. For Eu(III) it has held only in oxides and a fluoride. Beside Cl and Br, r²SCAN left that ion partly divalent, and its shift 4 mm/s too low. We haven't compared this nucleus's calculated couplings with measured ones.", "Spin–orbit coupling is left out, which can move the gradients at and beside Eu. In our tests it moved some heavy elements' by next to nothing, and Bi's in Bi₂Se₃ by over half.", "The gradients are those of the magnetic state, whose order, uneven filling of the orbitals or slight distortion can give a site a gradient or an asymmetry that the structure's symmetry forbids.", "In a metal, Eu that is really trivalent or of intermediate valence can come out too nearly divalent, with a shift that is several mm/s too low.", "The line was fitted to shifts from −13.6 to +0.8 mm/s, so one outside that range may be further off.", "The remaining notes are on the crystal's structure and ground state.", "r²SCAN can make the volume of a compound of divalent Eu 5% too small.", "Going by its formulas, the lowest mixture of competing phases holds more trivalent Eu than the crystal does. r²SCAN binds that ion too weakly, and so puts the crystal too low against that mixture, by up to about 50 meV per atom.", "r²SCAN+U can choose the wrong magnetic order, or give one to a crystal that really has none."], "caution": "The crystal's structure or ground state is in some doubt; see the notes after the results.", "values": {"sites": {"Eu": {"isomer_shift_mm_per_s": -14.3, "quadrupole_coupling_mm_per_s": 3.47, "Vzz_1e21_V_per_m2": 2.76, "asymmetry": 0, "Vzz_axis": "along c"}}}, "structure": {"cell": {"a": 4.996, "c": 21.935}, "sites": [["Eu", "3a", 0, 0, 0], ["Co", "6c", 0, 0, 0.1725], ["As", "6c", 0, 0, 0.4195], ["O", "6c", 0, 0, 0.344], ["O", "18f", 0.0012, 0.3524, 0.7775]], "relaxed_in": "r²SCAN+U (U = 2.3 eV on Co)", "starting_structure": "a calculated one from the Open Quantum Materials Database"}, "ground_state": {"method": "r²SCAN+U", "program": "dft", "energy_above_hull_meV_per_atom": 62, "magnetic_order": "ferrimagnetic", "kind_of_order_is_decided_in_this_method": false}, "notes_on_the_results": {"notes": ["No hyperfine field is given, since in our tests at Eu and Gd its contact part was 3 to 8 times the whole measured field.", "The remaining notes are on the crystal's structure and ground state.", "Another structure of this formula, one built by analogy in space group P-1, lies 25 meV per atom below the crystal.", "The magnetic order is undecided, since the lowest states are too close to rank with confidence.", "The Co ions lie on a symmetry axis and, by a rough count from the net moment, may have their d level partly filled. Uniform strains that split it led to no clearly lower state, but no run started from a Jahn–Teller distortion that alternates from ion to ion. So r²SCAN+U could have missed a gap that needs such a distortion, or an order of the orbitals or charges.", "The electrons with a U may settle in several states, and this is the lowest that a search found in this cell.", "r²SCAN puts europium's filled 4f states too high, which often closes a gap, and then makes its magnetic order unreliable. In that functional the crystal's electrons nearly fill whole bands, so the real one may well be a semiconductor."]}, "run_times": {"this_property": ["r²SCAN single point (13 atoms, 81 k-points, spin-polarised): 73 s on 4 vCPUs (Intel Xeon).", "r²SCAN single point (13 atoms, 675 k-points, spin-polarised): 2.3 min on 16 vCPUs (Intel Xeon).", "r²SCAN single point with electric field gradients, 2 runs (13 atoms, spin-polarised): 2.1 min (1,323 k-points) and 3.2 min (675 k-points) on 16 vCPUs (Intel Xeon).", "Together these used 2.1 vCPU-hours."]}}